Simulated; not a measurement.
{"formula": "Al2GeO5", "space_group": "P-1", "property": "point defect", "of": {"defect": "Ge on Al's site", "site": ["Al", "2i", 0.0446, 0.3177, 0.2971]}, "method": {"name": "HSE06 supercell at one k-point, with the atoms held where r²SCAN left them after a search in PBEsol, and corrected for its size", "program": "VASP 6.6.1, with our DFT code for the band gap and the permittivities, and pydefect 0.10.1 for the correction"}, "notes": ["Only the nearest neighbours are listed, so longer bonds may be left out.", "The remaining notes are on the crystal's structure and ground state.", "The gap in r²SCAN is typically 20 to 30% too narrow, by our tests."], "caution": "Some of these results are doubtful; see the notes after them.", "values": {"host_band_gap_eV": 6.04, "stable_charges": [1, -1], "transition_levels": [{"charges": "+1/-1", "above_valence_band_eV": 5.09, "below_conduction_band_eV": 0.95}]}, "structure": {"cell": {"a": 5.641, "b": 7.262, "c": 8.03, "alpha": 73.91, "beta": 89.86, "gamma": 78.86}, "sites": [["Al", "2i", 0.0446, 0.3177, 0.2971], ["Al", "2i", 0.1409, 0.9025, 0.3898], ["Al", "2i", 0.3392, 0.1078, 0.0885], ["Al", "2i", 0.4484, 0.7083, 0.6974], ["Ge", "2i", 0.2059, 0.7015, 0.066], ["Ge", "2i", 0.309, 0.2944, 0.6679], ["O", "2i", 0.048, 0.2918, 0.0597], ["O", "2i", 0.0583, 0.2833, 0.5475], ["O", "2i", 0.1367, 0.8826, 0.631], ["O", "2i", 0.1639, 0.8989, 0.159], ["O", "2i", 0.2519, 0.5117, 0.7326], ["O", "2i", 0.258, 0.4882, 0.2438], ["O", "2i", 0.3215, 0.1185, 0.3183], ["O", "2i", 0.3732, 0.1029, 0.8625], ["O", "2i", 0.4425, 0.7256, 0.4607], ["O", "2i", 0.4465, 0.7171, 0.9284]], "relaxed_in": "r²SCAN", "starting_structure": "a guess, made by putting other elements into another crystal's structure, and relaxing or resizing it with learned potentials"}, "ground_state": {"method": "r²SCAN", "program": "our DFT code", "energy_above_hull_meV_per_atom": 0, "magnetic_order": "none"}, "notes_on_the_results": {"notes": ["Charges from +1 to −1 were calculated, in a supercell of 96 atoms whose images lie 9.8 Å apart. There, at one mean-value k-point, away from Γ, VASP relaxed 13 defect structures with PBEsol, and then, with r²SCAN, the best at each charge that the defect held. A relaxation stops, often at its first step in the second functional, once it is predicted to gain under 4 meV more in the first or 8 meV in the second, and that gain is counted. One that runs out of steps may have up to 50 meV left. The size correction (after Kumagai and Oba) uses a static permittivity of 8.0 to 9.1 by axis. Of three sites it is on the one that is lowest at a charge of +1, by 0.06 and 0.11 eV in PBEsol. Its other charges were started only there, and on another site its levels may differ. Of the four sites that Al has, only three were calculated.", "VASP then ran HSE06 on three of the defect's structures and on the perfect cell, with the atoms held. Those are the states that were stable in r²SCAN or might become so, and the hybrid hasn't tested any other charge. The valence-band top is the perfect cell's highest level, moved by r²SCAN's step from its k-point to the true top, and the gap of 6.0 eV is HSE06's by our DFT code.", "As the Fermi level rises through the gap, the defect's charge goes from +1 to −1. (+1/−1) lies 5.09 eV above the valence-band top and 0.95 eV below the conduction-band bottom. It takes more than one electron at once (negative U), and there the charge 0 lies 0.32 eV higher.", "Counting from the valence-band top, the study from r²SCAN's energies, in the same gap, has (+1/0) at 4.79 eV; (0/−1) unsettled at 5.46 eV. That study's energy at a charge of 0 isn't plain r²SCAN's, whose self-interaction tends to spread a carrier. The trapped electron's energy is taken from its orbital, as calculated in the same structure without that carrier. Not all of that study's levels are settled.", "At a charge of +1, it has 6 O at 1.85 to 1.95 Å, where Al had 6 O at 1.85 to 1.97 Å. At a charge of −1, it has 6 O at 2.10 to 2.24 Å, where Al had 6 O at 1.85 to 1.97 Å.", "With self-interaction taken out, the study in r²SCAN traps an electron 1.25 eV from the conduction-band bottom, at a charge of 0. Methods can differ by half an eV or more on such a carrier, even on one structure.", "HSE06 often makes so wide a gap too narrow, by a few tenths of an eV or, in the widest, by over 2 eV, so levels may lie further from one edge or both than is given, and one just inside the true gap may be missed."], "on_the_method": {"known_error": "This sort of defect wasn't checked systematically, but donors' levels deeper than 0.1 eV were 0.3 eV from measured ones on average, and anion vacancies' 0.5 eV."}}, "run_times": {"this_property": ["Our DFT code, r²SCAN single point (32 atoms, 36 k-points): 13 s on 16 vCPUs (Intel Xeon).", "Our DFT code, HSE06 single point with band energies (32 atoms, 18 k-points, bands at 1 k-point): 76 s on 16 vCPUs (Intel Xeon).", "Our DFT code, r²SCAN single point with band energies (32 atoms, 60 k-points, bands at 4 k-points): 10 s on 16 vCPUs (Intel Xeon).", "Our DFT code, r²SCAN DFPT Γ-point phonons, permittivity and Born charges with their ground state (32 atoms, 36 k-points, further k-points of its own for the field's response): 1.8 min on 16 vCPUs (AMD EPYC).", "pydefect, finite-size charge corrections, 21 runs: 2 to 3 s each on 4 vCPUs, summing to 47 s.", "Its runs, timed or not, include those on the perfect crystal, and the semilocal search for the defect's structures."]}}